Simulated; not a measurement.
{"formula": "MnPO4·H2O", "space_group": "C2/c", "property": "phonon spectrum", "method": {"name": "harmonic phonons by finite displacements in r²SCAN+U", "program": "The DFT code for the forces and phonopy 4.13 for the dynamical matrices, with our own scripts for the force constants, their interpolation and the sums", "known_error": "In our tests of r²SCAN on magnetic insulators, mostly with a U, the highest optical frequency at Γ, without any longitudinal shift, was typically 1% from the measured one and at worst 35% (17 crystals), and the entropy, which lacks the spins' part, up to 22% too low (4). Those tests had phonopy's usual interpolation, and not this one, which hasn't been tested against measurement. It's least sure for the softest sound waves, which it can make too stiff or too soft, and so for the displacements, above all in layers, chains or molecules."}, "notes": ["The force constants are from frozen waves at 6 distinct wavevectors, on a superlattice that is at least 10 Å across. 2 further waves were calculated apart, and the interpolation doesn't use them.", "The LO–TO splitting is from Born charges and ε∞ found by perturbation theory with PBEsol+U, on the crystal as relaxed in PBEsol+U, with a U of 3.9 eV on Mn, so the longitudinal modes and the highest frequency are less sure than the rest.", "The optical frequencies at Γ are without the shift of the longitudinal modes.", "The sums over the modes are given whether or not the crystal survives to each temperature, and leave out anharmonicity, thermal expansion and the spins' part.", "An instability between the calculated wavevectors could be missed, as could a weak one to a uniform strain.", "The Debye temperature is that of a Debye spectrum with the same mean frequency, and can lie far from the usual one, which rests on the sound waves.", "Wavevectors q are in the reciprocal axes of the conventional cell.", "The remaining notes are on the crystal's structure and ground state.", "In our tests on oxides, the gap in r²SCAN with a U missed measured ones by 0.5 eV on average, and was about as often too wide as too narrow.", "r²SCAN+U can choose the wrong magnetic order, or give one to a crystal that really has none."], "values": {"has_imaginary_modes": false, "highest_frequency_cm-1": 3389, "optical_frequencies_at_gamma_cm-1": [90, 127, 128, 129, 158, 201, 213, 232, 234, 254, 257, 268, 276, 289, 297, 301, 322, 344, 355, 375, 382, 396, 404, 498, 545, 550, 556, 569, 577, 601, 607, 678, 683, 879, 900, 923, 948, 966, 975, 987, 991, 1028, 1031, 1034, 1118, 1563, 1576, 3299, 3310, 3314, 3320], "highest_longitudinal_frequency_at_gamma_cm-1": 3387, "frequencies_at_zone_boundary_cm-1": {"q = (0, 0, 1/2)": [66, 66, 103, 103, 123, 123, 138, 138, 189, 189, 242, 242, 254, 254, 274, 274, 291, 291, 310, 310, 360, 360, 379, 379, 410, 410, 526, 526, 561, 561, 576, 576, 600, 600, 687, 687, 892, 892, 936, 936, 972, 972, 996, 996, 1033, 1033, 1125, 1125, 1569, 1569, 3304, 3304, 3321, 3321], "q = (1/2, 1/2, 0)": [72, 99, 110, 135, 139, 157, 174, 185, 217, 220, 227, 237, 254, 269, 270, 276, 296, 296, 322, 322, 347, 351, 360, 362, 383, 384, 509, 513, 549, 568, 597, 604, 632, 636, 646, 659, 890, 902, 920, 951, 972, 978, 997, 1007, 1028, 1037, 1077, 1152, 1566, 1580, 3297, 3311, 3329, 3347], "q = (1/2, 1/2, 1/2)": [73, 84, 107, 129, 130, 137, 187, 209, 213, 225, 238, 246, 250, 258, 273, 273, 289, 299, 312, 320, 322, 342, 367, 367, 385, 418, 498, 518, 545, 566, 603, 606, 619, 638, 641, 672, 880, 885, 936, 941, 973, 980, 994, 1009, 1033, 1047, 1066, 1161, 1572, 1574, 3301, 3304, 3327, 3354], "q = (1, 0, 0)": [109, 119, 132, 164, 165, 182, 189, 201, 216, 233, 236, 249, 258, 261, 263, 272, 278, 291, 309, 309, 330, 332, 343, 358, 398, 417, 536, 544, 554, 557, 566, 567, 597, 612, 664, 695, 873, 895, 924, 940, 972, 978, 991, 1010, 1038, 1045, 1119, 1125, 1571, 1589, 3304, 3316, 3318, 3334], "q = (1, 0, 1/2)": [135, 135, 147, 147, 164, 164, 197, 197, 213, 213, 248, 248, 253, 253, 275, 275, 294, 294, 303, 303, 342, 342, 355, 355, 378, 378, 541, 541, 566, 566, 576, 576, 590, 590, 683, 683, 887, 887, 934, 934, 974, 974, 1001, 1001, 1034, 1034, 1127, 1127, 1580, 1580, 3310, 3310, 3326, 3326]}, "dispersion_cm-1": {"(ζ, 0, 0)": {"ζ = 0": [0, 0, 0, 90, 127, 129, 129, 158, 211, 213, 234, 242, 255, 257, 276, 278, 295, 297, 301, 322, 354, 355, 375, 382, 396, 425, 498, 545, 550, 558, 569, 577, 607, 638, 678, 684, 900, 919, 923, 948, 966, 975, 991, 1005, 1031, 1034, 1111, 1118, 1563, 1576, 3299, 3310, 3320, 3367], "ζ = 1/2*": [93, 97, 132, 139, 160, 168, 172, 177, 200, 203, 228, 236, 260, 264, 272, 273, 282, 296, 308, 331, 342, 354, 362, 369, 397, 399, 506, 510, 549, 562, 581, 621, 626, 644, 646, 652, 893, 901, 920, 952, 968, 985, 1000, 1010, 1032, 1038, 1107, 1116, 1566, 1580, 3297, 3312, 3331, 3350], "ζ = 1": [109, 119, 132, 164, 165, 182, 189, 201, 216, 233, 236, 249, 258, 261, 263, 272, 278, 291, 309, 309, 330, 332, 343, 358, 398, 417, 536, 544, 554, 557, 566, 567, 597, 612, 664, 695, 873, 895, 924, 940, 972, 978, 991, 1010, 1038, 1045, 1119, 1125, 1571, 1589, 3304, 3316, 3318, 3334]}, "(0, ζ, 0)": {"ζ = 0": [0, 0, 0, 90, 127, 128, 129, 158, 201, 217, 232, 234, 255, 257, 268, 276, 289, 297, 301, 344, 355, 357, 375, 383, 404, 411, 498, 550, 556, 567, 569, 577, 601, 608, 678, 683, 879, 901, 923, 948, 966, 987, 991, 1014, 1028, 1031, 1110, 1118, 1563, 1576, 3299, 3314, 3320, 3336], "ζ = 1/2*": [69, 90, 128, 132, 145, 164, 165, 187, 190, 210, 219, 231, 247, 266, 272, 282, 290, 298, 302, 333, 337, 356, 363, 364, 398, 404, 527, 541, 554, 558, 576, 576, 597, 601, 672, 692, 878, 897, 923, 945, 981, 987, 990, 1002, 1035, 1041, 1111, 1114, 1567, 1582, 3301, 3316, 3319, 3335], "ζ = 1": [109, 119, 132, 164, 165, 182, 189, 201, 216, 233, 236, 249, 258, 261, 263, 272, 278, 291, 309, 309, 330, 332, 343, 358, 398, 417, 536, 544, 554, 557, 566, 567, 597, 612, 664, 695, 873, 895, 924, 940, 972, 978, 991, 1010, 1038, 1045, 1119, 1125, 1571, 1589, 3304, 3316, 3318, 3334]}, "(0, 0, ζ)": {"ζ = 0": [0, 0, 0, 90, 127, 129, 129, 158, 213, 219, 233, 234, 255, 257, 276, 276, 289, 297, 301, 322, 355, 356, 375, 382, 396, 432, 498, 545, 550, 567, 569, 577, 602, 607, 678, 691, 889, 900, 923, 948, 966, 975, 991, 1002, 1031, 1034, 1118, 1120, 1563, 1576, 3299, 3310, 3320, 3322], "ζ = 1/4*": [38, 45, 68, 102, 115, 121, 144, 151, 197, 206, 234, 241, 257, 264, 271, 276, 279, 299, 306, 314, 354, 367, 377, 381, 395, 426, 508, 538, 560, 560, 571, 578, 599, 605, 681, 690, 890, 897, 928, 944, 968, 975, 992, 1001, 1031, 1034, 1121, 1123, 1565, 1574, 3300, 3308, 3320, 3322], "ζ = 1/2": [66, 66, 103, 103, 123, 123, 138, 138, 189, 189, 242, 242, 254, 254, 274, 274, 291, 291, 310, 310, 360, 360, 379, 379, 410, 410, 526, 526, 561, 561, 576, 576, 600, 600, 687, 687, 892, 892, 936, 936, 972, 972, 996, 996, 1033, 1033, 1125, 1125, 1569, 1569, 3304, 3304, 3321, 3321]}}, "density_of_states": {"bin_width_cm-1": 200, "percent_of_modes": [15, 31, 12, 8, 13, 9, 0, 4, 0, 0, 0, 0, 0, 0, 0, 0, 7]}, "mean_frequency_cm-1": 754, "mean_frequency_by_element_cm-1": {"Mn": 283, "H": 1685, "P": 636, "O": 499}, "debye_temperature_of_the_mean_frequency_K": 1446, "widest_gap_cm-1": 1708, "branch_groups": [{"branches": 26, "range_cm-1": [0, 445], "kinetic_energy_percent": {"O": 68, "Mn": 21}}, {"branches": 10, "range_cm-1": [498, 695], "kinetic_energy_percent": {"O": 60, "H": 18, "P": 16}}, {"branches": 4, "range_cm-1": [873, 954], "kinetic_energy_percent": {"H": 86, "O": 12}}, {"branches": 6, "range_cm-1": [965, 1052], "kinetic_energy_percent": {"O": 69, "P": 26}}, {"branches": 2, "range_cm-1": [1066, 1161], "kinetic_energy_percent": {"O": 63, "P": 35}}, {"branches": 2, "range_cm-1": [1563, 1589], "kinetic_energy_percent": {"H": 94}}, {"branches": 4, "range_cm-1": [3297, 3389], "kinetic_energy_percent": {"H": 94}}], "zero_point_energy_meV_per_atom": 140.2, "vibrational_free_energy_meV_per_atom": {"50 K": 140, "100 K": 139, "200 K": 134, "298 K": 123, "600 K": 62, "1000 K": -64}, "vibrational_entropy_J_per_K_mol_atoms": {"50 K": 0.6, "100 K": 2.7, "200 K": 8.1, "298 K": 13.1, "600 K": 24.9, "1000 K": 35.5}, "isochoric_heat_capacity_J_per_K_mol_atoms": {"50 K": 1.5, "100 K": 5.1, "200 K": 10.6, "298 K": 14.1, "600 K": 19.4, "1000 K": 21.9}, "isochoric_specific_heat_at_298_K_J_per_g_K": 0.757, "mean_on_site_force_constant_N_per_m": {"Mn": 344, "H": 248, "P": 970, "O": 390}, "rms_displacement_along_one_axis_at_298_K_Å": {"Mn": 0.073, "H": 0.159, "P": 0.07, "O": 0.095}, "rms_displacement_along_one_axis_at_0_K_Å": {"Mn": 0.039, "H": 0.134, "P": 0.04, "O": 0.059}, "rms_displacement_by_axis_at_298_K_Å": {"Mn": {"a": 0.071, "b": 0.072, "c": 0.07}, "H": {"a": 0.158, "b": 0.158, "c": 0.158}, "P": {"a": 0.065, "b": 0.067, "c": 0.07}, "O": {"a": 0.085, "b": 0.095, "c": 0.098}}}, "structure": {"cell": {"a": 6.864, "b": 7.574, "c": 7.396, "beta": 112.02}, "sites": [["Mn", "4c", 0.25, 0.25, 0], ["H", "8f", 0.088, 0.0238, 0.7033], ["P", "4e", 0, 0.4226, 0.25], ["O", "4e", 0, 0.8999, 0.25], ["O", "8f", 0.0368, 0.306, 0.0969], ["O", "8f", 0.1971, 0.461, 0.8452]], "relaxed_in": "r²SCAN+U (U = 1.7 eV on Mn)", "starting_structure": "a measured one from the Crystallography Open Database"}, "ground_state": {"method": "r²SCAN+U", "program": "dft", "energy_above_hull_meV_per_atom": 0, "magnetic_order": "antiferromagnetic"}, "notes_on_the_results": {"notes": ["For the interpolation, each force constant, apart from the dipoles' part, which is summed by Ewald's method, is shared among its pair's periodic images, with weights that fall as the seventh power of their distance, and the shares are then adjusted to meet Born and Huang's conditions of rotational invariance and zero stress. That leaves the modes at the superlattice's own wavevectors as they were calculated.", "Calculated apart, the lowest mode is 70 cm⁻¹ at q = (2/5, 0, −2/5), where the interpolation gives 69, and 50 cm⁻¹ at q = (0, 1/3, 0), where the interpolation gives 46.", "The zone's boundary is listed only where a wave doubles the cell. The softest mode there has 52% of its kinetic energy on O, 25% on Mn and 22% on P. O moves furthest.", "The forces are those of its calculated antiferromagnetic order at 0 K.", "The dispersion's lines are in the reciprocal axes of the conventional cell, and run from Γ up to the wave that doubles the primitive cell. A point with * is interpolated, which is least sure for the lowest branches, and can make a real mode imaginary, or an imaginary one real. At ζ = 0 the longitudinal modes have their shift for that direction."]}, "run_times": {"this_property": ["r²SCAN+U single point, 165 runs (spin-polarised): from 15 s (36 atoms, 64 k-points) to 3.0 min (180 atoms, 18 k-points) on 16 vCPUs (AMD EPYC), summing to 2.5 h.", "PBEsol+U single point, 2 runs (36 atoms, 24 k-points, spin-polarised): 16 to 20 s each on 4 vCPUs (AMD EPYC).", "PBEsol+U single point (36 atoms, 120 k-points, spin-polarised): 18 s on 16 vCPUs (AMD EPYC).", "PBEsol+U search for the lowest filling of the orbitals (36 atoms, 8 k-points, spin-polarised, light settings): 12 s on 4 vCPUs (AMD EPYC).", "PBEsol+U relaxation (36 atoms, 24 k-points, spin-polarised, 8 steps): 16 s on 16 vCPUs (AMD EPYC).", "PBEsol+U single point with band energies, 2 runs (36 atoms, 120 k-points, spin-polarised): 24 s (bands at 35 k-points) and 33 s (bands at 78 k-points) on 16 vCPUs (AMD EPYC).", "PBEsol+U DFPT permittivity and Born charges with their ground state (36 atoms, 48 k-points, further k-points of its own for the field's response, spin-polarised): 49 s on 16 vCPUs (AMD EPYC).", "phonopy, phonon spectrum and thermal properties from given force constants (18 atoms): 7 s on 4 vCPUs (AMD EPYC).", "phonopy, phonon spectrum and thermal properties from given force constants (18 atoms): 39 s on 1 vCPU (Intel Xeon).", "phonopy, phonon density of states from given force constants (18 atoms): 15 s on 1 vCPU (Intel Xeon).", "phonopy, phonon dispersion from given force constants (18 atoms): 1 s on 1 vCPU (Intel Xeon).", "Together these used 40 vCPU-hours."]}}